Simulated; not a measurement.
{"formula": "ZnTi(BO3)2", "space_group": "P2_1/c", "property": "point defect", "of": {"defect": "Co on Zn's site"}, "method": {"name": "r²SCAN supercell at one k-point, searched from several starting structures in PBEsol, relaxed in VASP, given its energies by single points in our DFT code, corrected for its size, and set against HSE06's band edges", "program": "VASP 6.6.1 for the supercells' structures, with our DFT code for their energies, our DFT code for the band edges and the permittivity, and pydefect 0.10.1 for the correction", "known_error": "Twenty-nine levels of Ti to Cu, nearly all in tetrahedral semiconductors, were 0.2 eV from measured ones on average, but both in gaps of over 3.5 eV were 0.8 too high; formation energies were 0.5 eV off for Schottky and Frenkel pairs, nearly all in halides, and a like calculation of neutral oxygen vacancies was 0.8 eV off. All those tests but the oxygen vacancies' had VASP's energies for the supercells, and not our DFT code's. The cells weren't relaxed again in our DFT code, which would usually change the energies only slightly. A capture's relaxation and emission peak are more sensitive to that."}, "notes": ["Charges from +3 to −1 were calculated, in a supercell of 120 atoms whose images lie 10.5 Å apart. There, at one mean-value k-point, away from Γ, VASP relaxed 26 defect structures with PBEsol, and then, with r²SCAN, the best at each charge that the defect held. A relaxation stops, often at its first step in the second functional, once it is predicted to gain under 4 meV more in the first or 8 meV in the second, and that gain is counted. One that runs out of steps may have up to 50 meV left. The size correction (after Kumagai and Oba) uses a static permittivity of 17 to 26 by axis.", "No charge more positive than +3 was calculated, though it may reach one, so a level may be missing, and the formation energy too high. Only the nearest neighbours are listed, so longer bonds may be left out. In such a compound of Ti, HSE06's gap may be too wide as well as too narrow, and the levels' depths err with it. The edges' error also passes into the formation energies of charged states, and of those with a shallow or localised carrier.", "The remaining notes are on the crystal's structure and ground state.", "In a wide-gap oxide of Ti, V, Nb, Ta, Mo or W, the gap in r²SCAN is typically 0 to 15% below the measured edge of absorption, by our tests."], "caution": "Some of these results are doubtful; see the notes after them.", "values": {"host_band_gap_eV": 4.38, "stable_charges": [2, 1, 0], "further_charges_may_be_stable": true, "transition_levels": [{"charges": "+2/+1", "above_valence_band_eV": 1.04, "below_conduction_band_eV": 3.34}, {"charges": "+1/0", "above_valence_band_eV": 1.79, "below_conduction_band_eV": 2.59}], "formation_energy_with_fermi_level_at_valence_band_top_eV": {"+2": -3.01, "+1": -1.97, "0": -0.18}, "formation_energy_with_fermi_level_in_mid_gap_eV": -0.18, "growth_for_these_energies": {"favours_the_defect": "most", "chemical_potentials_from_elements_at_0_K_eV": {"Co": 0.0, "Zn": -1.07}, "in_equilibrium_with": ["the phases into which the crystal would decompose, in its place", "solid Zn₄B₆O₁₃ from the Materials Project", "solid Co₄B₆O₁₃ from the Materials Project"]}, "unpaired_electrons": {"+2": 1, "+1": null, "0": 3}, "capture_of_a_carrier": {"charge_before": 1, "captures": "electron", "zero_phonon_line_eV": 2.59, "relaxation_energy_eV": 0.8, "mean_phonon_energy_meV": 86, "huang_rhys_factor": 9.3, "classical_barrier_to_nonradiative_capture_eV": 1.01, "emission_peak_if_radiative_eV": 1.79, "emission_width_at_300_K_eV": 0.64}}, "structure": {"cell": {"a": 4.433, "b": 5.65, "c": 8.614, "beta": 119.54}, "sites": [["Zn", "2a", 0, 0, 0], ["Ti", "2d", 0.5, 0, 0.5], ["B", "4e", 0.2483, 0.1294, 0.7472], ["O", "4e", 0.0642, 0.6735, 0.904], ["O", "4e", 0.2742, 0.1959, 0.9081], ["O", "4e", 0.4766, 0.5385, 0.7628]], "relaxed_in": "r²SCAN", "starting_structure": "a calculated one from the Open Quantum Materials Database"}, "ground_state": {"method": "r²SCAN", "program": "our DFT code", "energy_above_hull_meV_per_atom": 72, "magnetic_order": "none"}, "notes_on_the_results": {"notes": ["Its formation energy is below zero at every Fermi level, so either the crystal takes up this defect in bulk, or a competing phase that would limit it isn't listed.", "Aligned by the mean electrostatic potential, HSE06's valence-band top lies 0.83 eV below r²SCAN's, and its conduction-band bottom 0.56 eV above r²SCAN's, whose gap is 2.99 eV with the supercell's settings. Unless it is said below, a deep level stays put while those edges move, so its depth changes by that edge's shift.", "The formation energies and levels are from single points in our DFT code with r²SCAN, at the same k-point, on the structures that VASP relaxed: the perfect cell's and the defect's at charges of +3, +2, +1, 0 and −1. The elements' energies are our DFT code's too, as the chemical potentials are. The structures, the spins, the orbitals that decide which states count and the relaxation that follows a capture are VASP's. So are r²SCAN's own gap and band edges above, and the energy by which the perfect crystal traps a carrier, which therefore compares only roughly with the energies here.", "At a charge of +1, with four unpaired electrons and 79% of the atoms' spin on one Co, it has 6 O at 1.96 to 2.15 Å, where Zn had 6 O at 2.07 to 2.22 Å. At a charge of 0, with three unpaired electrons and 91% of the atoms' spin on one Co, it has 6 O at 2.06 to 2.21 Å, where Zn had 6 O at 2.07 to 2.22 Å. At a charge of +2, with one unpaired electron and 66% of the atoms' spin on one Co, it has 6 O at 1.89 to 2.00 Å, where Zn had 6 O at 2.07 to 2.22 Å. At a charge of +3, with two unpaired electrons and 39% of the atoms' spin on one Co, it has 6 O at 1.86 to 2.00 Å, where Zn had 6 O at 2.07 to 2.22 Å. At a charge of −1, with two unpaired electrons and 70% of the atoms' spin on one Co, it has 6 O at 2.08 to 2.21 Å, where Zn had 6 O at 2.07 to 2.22 Å.", "These energies put the crystal 72 meV per atom above its competing phases of other formulas, so it is taken as level with them, which narrows the chemical potentials' range or fixes them.", "At a charge of +1 the defect can capture an electron from the conduction-band bottom, which frees 2.59 eV. The atoms then move, by 1.2 amu^½ Å in mass-weighted distance, and give 0.80 eV to phonons, so the emission peaks at 1.79 eV. Of that relaxation, 0.31 eV is the correction for the cell's size, mostly for the ions' polarisation beyond it. The motion and its forces are only those within the cell. By the forces that set off that motion, the phonons' mean energy is 86 meV, and so the Huang–Rhys factor is 9.3. That makes the band 0.62 eV wide at half its height in the cold, and 0.64 eV at 300 K. The two states' parabolas cross 1.0 eV up, which is the classical barrier to capture without light. Any error in HSE06's gap passes into these energies. Stiff modes rule the phonons' mean energy, so the Huang–Rhys factor is a lower bound. This isn't the light of a transition within Co's own d or f shells, which wasn't calculated. The electron is taken from its band's edge, though by this method it first traps itself in this crystal, by 0.74 eV, which would lower the zero-phonon line by as much. In our tests in GaN, this method's emission peaks were 0.15 to 0.9 eV too low.", "Where Co has a partly filled d or f shell, its levels are less sure, since r²SCAN misplaces such a shell. The spin isn't settled, since with no unpaired electrons the charge of +1 lies only about 0.12 eV higher than with four.", "At a charge of +3, but for the move of the valence-band top to HSE06's, holes are bound hardly more deeply than in the perfect crystal, if at all, and may lie on the host. So that charge isn't counted. At a charge of −1, but for the move of the conduction-band bottom to HSE06's, electrons are bound hardly more deeply than in the perfect crystal, if at all, and may lie on the host. So that charge isn't counted. Whether a charge more positive than +2 is stable isn't known, since that turns on an energy that this method can't give. Whether a charge more negative than 0 is stable isn't known, since that turns on an energy that this method can't give.", "These numbers aren't settled, and are only for information. With the Fermi level at the valence-band top, the formation energy came out at −3.63 eV at a charge of +3 and 3.70 eV at −1. Counted from the valence-band top, the runs put the level (+3/+2) at 0.62 eV and the level (0/−1) at 3.87 eV.", "O₂ is taken as no richer than at 1000 K and 1 bar, and all else is at 0 K. With the Fermi level less than 1.97 eV above the valence-band top its energy is below zero, so it would form until it had pushed the Fermi level back. No growth is in equilibrium with so unstable a crystal. Its own atoms' chemical potentials are on average 0.07 eV higher than those that are used, and one element's may be many times that, which would shift the formation energies, but not the levels."]}, "run_times": {"this_property": ["Our DFT code, r²SCAN single point (20 atoms, 48 k-points): 5 s on 4 vCPUs (AMD EPYC).", "Our DFT code, HSE06 single point with band energies (20 atoms, 36 k-points, bands at 5 k-points): 2.6 min on 16 vCPUs (Intel Xeon).", "Our DFT code, r²SCAN single point with band energies (20 atoms, 96 k-points, bands at 4 k-points): 15 s on 4 vCPUs (Intel Xeon).", "Our DFT code, r²SCAN DFPT Γ-point phonons, permittivity and Born charges with their ground state (20 atoms, 48 k-points, further k-points of its own for the field's response): 46 s on 16 vCPUs (Intel Xeon).", "pydefect, finite-size charge corrections, 30 runs: 2 to 3 s each on 4 vCPUs (AMD EPYC), summing to 65 s.", "Our DFT code, r²SCAN single point, 6 runs (120 atoms, 1 k-point): from 97 s to 2.4 min (spin-polarised, charged cell) on 4 vCPUs (Intel Xeon), summing to 12 min.", "Its runs, timed or not, include those on the perfect crystal, and any on an element, but not those behind its hull of competing phases."]}}